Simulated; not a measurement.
{"formula": "MgGa9Al2", "space_group": "P6/mmm", "property": "relaxed structure and formation energy", "method": {"name": "r²SCAN", "program": "dft", "known_error": "On alloys and other crystals with few anions or none in our tests, it missed measured formation enthalpies by 0.05 eV per atom and volumes by 1.5% on average. Its competing phases and elements may have used any of our builds. Put on one zero, their energies agreed within 0.13 meV per atom in nine of ten, but about one magnetic run in fifty ended in another state."}, "notes": ["A learned potential took the relaxation's first steps, and DFT finished it. No distortion of lower symmetry was looked for, except any that an order of spins or orbitals brings, so the crystal may be unstable against one.", "The hull is built from a list of measured and predicted phases of these elements, in the same method. Most of those were relaxed by a learned potential and then loosely by DFT, which in a few left the potential's cell as it was.", "The states at the Fermi level are averaged over about 0.1 eV.", "A label such as Ga1 counts that element's sites, in the structure's order.", "The formation energy is relative to hcp Mg, α-Ga and fcc Al."], "structure": {"cell": {"a": 9.165, "c": 2.944}, "sites": [["Mg", "1a", 0, 0, 0], ["Ga", "3f", 0.5, 0, 0], ["Ga", "6m", 0.1746, 0.3492, 0.5], ["Al", "2c", "1/3", "2/3", 0]], "relaxed_in": "r²SCAN", "before_relaxation": {"source": "a calculated one from the Alexandria database", "space_group": "P6/mmm", "cell": {"a": 9.286, "c": 3.023}, "sites": [["Mg", "1a", 0, 0, 0], ["Ga", "3f", 0.5, 0, 0], ["Ga", "6m", 0.1775, 0.355, 0.5], ["Al", "2c", "1/3", "2/3", 0]]}}, "values": {"formation_energy_eV_per_atom": 0.104, "energy_above_hull_meV_per_atom": 144, "cohesive_energy_eV_per_atom": 2.77, "band_gap_eV": 0.0, "states_at_fermi_level_per_eV_per_atom": 0.42, "unenhanced_sommerfeld_coefficient_mJ_per_K2_per_mol_of_atoms": 0.99, "density_g_per_cm3": 5.47, "volume_Å3_per_atom": 17.85, "magnetic_order": "none", "dimensions_of_bonding": 3, "is_polar": false, "nearest_neighbours_Å": {"Ga–Al": 2.65, "Ga–Ga": 2.77, "Mg–Mg": 2.94}, "neighbours": {"Mg": "2 Mg at 2.94 Å and 12 Ga at 3.14 Å", "Ga1": "2 Al at 2.65 Å (180° apart) and 10 Ga (2 at 2.94 and 8 at 2.97 Å) [cuboctahedron]", "Ga2": "8 Ga (2 at 2.77, 2 at 2.94 and 4 at 2.97 Å), 2 Al at 2.92 Å and 2 Mg at 3.14 Å [anticuboctahedron]", "Al": "9 Ga (3 at 2.65 and 6 at 2.92 Å) and 2 Al at 2.94 Å"}, "lowest_mixture_of_other_formulas": [{"formula": "Ga", "share_of_atoms": 0.542}, {"formula": "Mg2Ga5", "space_group": "I4/mmm", "share_of_atoms": 0.292, "formation_energy_eV_per_atom": -0.137, "structure_is_from": "the Materials Project"}, {"formula": "Al", "share_of_atoms": 0.167}], "energy_above_that_mixture_meV_per_atom": 144}, "notes_on_the_results": {"notes": ["Another structure of this formula, one from Alexandria in space group P4/mmm, lies 28 meV per atom below the crystal. That structure has a formation energy of 0.075 eV per atom and 17.3 Å³ per atom, and is listed with 12 atoms in its primitive cell. On its own mesh of k-points, that structure's gap is zero in r²SCAN.", "No moments survive from a start with parallel spins."]}, "run_times": {"relaxation_and_ground_state": ["The learned potential PET-MAD, first guess at the structure, which DFT may not use (12 atoms): 15 s on 4 vCPUs (AMD EPYC).", "r²SCAN single point, 3 runs (12 atoms): from 13 s (192 k-points, light settings) to 39 s (192 k-points, spin-polarised, light settings) on 4 vCPUs (Intel Xeon), summing to 81 s.", "r²SCAN relaxation, 2 runs (12 atoms): 16 s (576 k-points, 6 steps) and 25 s (208 k-points, 10 steps) on 16 vCPUs (Intel Xeon).", "r²SCAN single point with band energies (12 atoms, 325 k-points, bands at 116 k-points): 12 s on 16 vCPUs (Intel Xeon).", "Together these used 21 vCPU-minutes."]}}